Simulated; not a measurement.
{"formula": "Li2Sc2IrPdSn2", "space_group": "P-4m2", "property": "plasma frequency and Fermi velocity", "method": {"name": "r²SCAN", "program": "The DFT code and BoltzTraP2 26.3.1", "known_error": "In our tests on 28 metals, its plasma frequencies missed the measured ones by 13% in the median and were mostly too high, most of all in the magnets Fe and FeSn, at 1.7 and 2.6 times the measured."}, "notes": ["BoltzTraP2 interpolated the bands from 356 irreducible k-points. The sums over the Fermi surface are at 300 K, without spin–orbit coupling. The plasma frequency is Drude's, unscreened. All electrons are taken to have one mean free path λ, which isn't calculated. Correlations that make electrons heavier are left out."], "values": {"plasma_frequency_eV": 3.12, "rms_fermi_velocity_1e5_m_per_s": 3.94, "resistivity_times_mean_free_path_1e-16_ohm_m2": 21.2, "lowest_plasma_frequency_eV": 2.84, "highest_plasma_frequency_eV": 3.25, "resistivity_times_mean_free_path_along_best_axis_1e-16_ohm_m2": 19.3, "resistivity_times_mean_free_path_along_worst_axis_1e-16_ohm_m2": 26.3}, "structure": {"cell": {"a": 4.577, "c": 6.483}, "sites": [["Li", "1a", 0, 0, 0], ["Li", "1c", 0.5, 0.5, 0.5], ["Sc", "2g", 0, 0.5, 0.2431], ["Ir", "1b", 0.5, 0.5, 0], ["Pd", "1d", 0, 0, 0.5], ["Sn", "2g", 0, 0.5, 0.7525]], "relaxed_in": "r²SCAN", "starting_structure": "a calculated one from the Open Quantum Materials Database"}, "ground_state": {"method": "r²SCAN", "program": "dft", "energy_above_hull_meV_per_atom": 0, "magnetic_order": "none"}, "notes_on_the_results": {"notes": ["The plasma frequency is 3.25 eV in the ab plane and 2.84 along c, with a root mean square of 3.12. On their own k-mesh, these sums have 0.41 states per eV and atom at the Fermi level.", "The resistivity times λ is 19.3 × 10⁻¹⁶ Ω m² in the ab plane and 26.3 along c, with a harmonic mean of 21.2."]}, "run_times": {"this_property": ["r²SCAN single point with band energies, 2 runs (8 atoms, 360 k-points): 18 s (bands at 60 k-points) and 30 s (bands at 144 k-points) on 4 vCPUs (Intel Xeon).", "r²SCAN single point with band energies, 3 runs (8 atoms, 360 k-points): from 16 s (bands at 356 k-points) to 20 s (bands at 320 k-points) on 16 vCPUs (Intel Xeon), summing to 52 s.", "BoltzTraP2, band interpolation and Boltzmann transport, 3 runs (8 atoms, 4 bands): from 3 s (60 irreducible k-points) to 5 s (356 irreducible k-points) on 4 vCPUs (AMD EPYC), summing to 11 s.", "Together these used 18 vCPU-minutes."]}}